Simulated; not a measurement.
{"property": "capture of carriers at a defect's level", "host": "β-Si₃N₄", "formula": "Si3N4", "space_group": "P6_3/m", "defect": "Ge on a site of Si next to P on a site of Si", "symbol": "Ge_Si–P_Si", "level": "(0/-1)", "method": "Every value is calculated by DFT, and not measured, in our plane-wave PAW DFT code. Each is under its method's name: the screened hybrid HSE06; DD-r²SCAN, which is r²SCAN with a share of 1/ε∞ = 0.248 of unscreened exact exchange; the middle-range hybrid HISS; or plain r²SCAN, whose gap is too narrow. The cell has 168 sites, on r²SCAN's lattice, with one mean-value k-point and smooth cutoffs centred on 480 eV (HSE06 and HISS) and 510 eV (DD-r²SCAN and r²SCAN). Each charge's start came from a search of many sites, shapes and spins in r²SCAN and HSE06, on an earlier build. HSE06 relaxed those starts. To find two states that a downhill path joins, one charge's structure is then given the other charge and relaxed. Each method relaxed both states at those spins, and followed each along the line through the minima, with closed shells kept unpolarised. Lower electronic states were searched for at both minima's structures, and not at the other points. The points take a looser SCF tolerance than the default, which moved a test's energy by under 0.2 meV. Where the carrier leaves its orbital on the defect, the difference of the two curves is extended as a straight line. Levels have Kumagai and Oba's correction (Phys. Rev. B 89, 195205), and count from that method's own band edges. The ions beyond the cell are added, as a second vibration that a point charge displaces, to the relaxation energies, Huang–Rhys factors, light, barriers and cross-sections. Cross-sections follow Alkauskas, Yan and Van de Walle (Phys. Rev. B 90, 075202), on each method's anharmonic curves. All take HSE06's electron–phonon coupling with the bands within 26 meV of the edge, uncorrected for the cell's charge, and a point charge's Sommerfeld factor at HSE06's harmonic mean mass. That analysis is by our own code. There is no spin–orbit coupling, dispersion term, vibrational entropy or narrowing of the gap by vibrations.", "lab_check": {"result": "This kind missed most of the marks that were set before it was compared with measurements. Only its levels passed. The figures are HSE06's, mostly for Si, Ge and GaN, and no gate oxide or silicon nitride was checked.", "levels": "Passed in HSE06 and DD-r²SCAN, and missed in the other two. 55 of 57 were found, and missed by 0.13 eV on average (10% of the gap), and by up to 0.67. DD-r²SCAN's missed by 0.13, HISS's by 0.18 and r²SCAN's by 0.28. Differences within a host missed by 0.14 eV, which is 90% of their mean size, though those over 0.2 eV had the right sign in 93% of pairs. The only three in oxides (Ga₂O₃ and ZnO) were all about 0.4 eV too shallow (34 to 71% of their depth). HSE06's gaps of GaN and AlN are 8% too narrow, and the other hybrids' 5 to 16% too wide. Oxides' gaps may be further off.", "relaxation_energies": "Missed. 20 were too large by 0.17 eV on average (53% of the measured mean), as an offset and not a factor, and the other hybrids' were larger still. In GaN about 0.07 eV of that comes from how the measured ones are defined. Changes within a host were good to 28%, and those over 0.1 eV had the right sign in 96% of pairs. Ten phonon energies were 37% too low, largely as they leave out the ions beyond the cell.", "light": "Missed. All 16 energies were too low, by 0.45 eV on average (17%; DD-r²SCAN's missed by 12% and HISS's by 11%) and by up to 1.3 in ZnO, though changes over 0.2 eV within a host all had the right sign. Ten widths in GaN were within 11% on average, but their order was unreliable.", "cross_sections": "Missed badly. 30 of 44 got a value. The 16 that release under three times their relaxation energy were off by a median factor of 10, and by up to 10⁵. The other 14 were off by a median factor of about 6,000, and by up to 10¹⁰ or more, nearly all too low, as were all 7 at attractive centres.", "barriers": "Missed. The cross-sections' own had a value for only 11, which missed by 0.02 eV on average, or as much as their size. Of the 16 classical barriers on the curves, 8 were under 0.1 eV, and the rest were 0.12 to 2.3 eV. So a high barrier or a small cross-section here doesn't show that the real capture is slow."}, "known_error": "A random sample, of 69 levels of 25 defects, was repeated in HSE06 in a cell about twice as large, at one k-point. In gaps over 2 eV the levels moved by 0.3% of the gap on average, the relaxation energies by 1.5% of their mean and the barriers by 5% of theirs. In narrower gaps those were 1.3%, 7% and 27%, the last mostly in a few cases. Cross-sections typically moved under twofold, but at worst by over 10⁵ (in Ge). By the later, fuller set of those repeats, about one in nine distances between the minima, and one in seven Huang–Rhys factors, moved by 10% or more. Searching 26 crossings in all coordinates changed their barriers by about 20% of their mean, and lowered 5 by over 0.1 eV. In a small cell, VASP's HSE06 repeated 172 sums of the two relaxation energies to 0.3% of their mean in the wider gaps, and to 0.5% in the narrower. In one more it ended in another electronic state, and was 55% higher. A barrier that rests on an extended curve is rough. Searching 61 defects again, with three times the random moves, found a lower state at 7 of their 183 stable charges (4%).", "definitions": "Q is the mass-weighted distance along the straight line from the higher charge's minimum (x = 0) to the lower's (x = 1). A charge's relaxation energy is its energy at the other's structure above its own minimum. Its phonon energy is from the cell's curvature along Q about that minimum, and its Huang–Rhys factor counts the phonons in its relaxation. A barrier on the curves is the least classical energy at which the two states meet, with the carrier at its band's edge. Tunnelling or a crossing off the line can make a real activation energy far lower, and a repulsive centre's field adds to it. Marcus's is (released − λ)²/4λ, for the mean relaxation energy λ, where the two are within twofold. A capture is inverted if it releases more than the final charge's relaxation energy. Light's energies are vertical ones, between the level and that band's edge. They're given where they lie in the gap and both charges keep the carrier on the defect, and don't show that it glows. A width is at half height, for a Gaussian. It takes one vibration along the line for all those in the cell, and so is narrower than they would give wherever soft and stiff ones both take part. A cross-section is for direct capture by many phonons alone, into one final structure, and is the coefficient over √(3kT/m), with the density-of-states mass. It leaves out capture through excited or hydrogen-like states, other vibrations, Auger capture and light, so a real one can be far larger. The carrier is taken to be in its band, though many oxides trap holes by themselves. A host's atom between the sites, with an empty site beside it, has sometimes just swung aside by about 1 Å, with its bonds whole. A small v is a vacancy.", "notes_with_values_in_HSE06_unless_they_name_another_method": ["Some of these results are doubtful; see the notes after them."], "band_gap_eV": {"HSE06": 5.77, "DD-r²SCAN": 6.95, "HISS": 6.62, "r²SCAN": 4.99}, "level_above_valence_band_eV": {"HSE06": 4.3, "DD-r²SCAN": 5.02, "HISS": 4.98, "r²SCAN": 3.69}, "distance_between_the_minima_u½Å": {"HSE06": 3.05, "DD-r²SCAN": 2.98, "HISS": 2.85, "r²SCAN": 3.21}, "longest_move_of_an_atom_Å": {"HSE06": 0.52, "DD-r²SCAN": 0.48, "HISS": 0.45, "r²SCAN": 0.56}, "part_of_each_relaxation_energy_from_ions_beyond_the_cell_eV": 0.21, "states": [{"charge": 0, "net_spin_μB": 1, "structure_in_HSE06": "One P lies on a 4-fold site of Si, with 4 N at 1.56 to 1.67 Å. One Ge lies on a 4-fold site of Si, with 4 N at 1.86 to 2.02 Å. Those two atoms are 3.07 Å apart.", "relaxation_energy_eV": {"HSE06": 1.71, "DD-r²SCAN": 1.76, "HISS": 1.75, "r²SCAN": 1.69}, "phonon_energy_meV": {"HSE06": 37, "DD-r²SCAN": 39, "HISS": 40, "r²SCAN": 36}, "Huang_Rhys_factor": {"HSE06": 42.0, "DD-r²SCAN": 42.0, "HISS": 40.0, "r²SCAN": 43.0}}, {"charge": -1, "net_spin_μB": 0, "structure_in_HSE06": "One P lies on a 4-fold site of Si, with 4 N at 1.52 to 1.71 Å. One Ge lies 0.39 Å from a 4-fold site of Si, with 4 N at 1.90 to 2.24 Å. Those two atoms are 3.11 Å apart.", "relaxation_energy_eV": {"HSE06": 1.32, "DD-r²SCAN": 1.38, "HISS": 1.4, "r²SCAN": 1.26}, "phonon_energy_meV": {"HSE06": 37, "DD-r²SCAN": 38, "HISS": 39, "r²SCAN": 36}, "Huang_Rhys_factor": {"HSE06": 31.0, "DD-r²SCAN": 32.0, "HISS": 32.0, "r²SCAN": 31.0}}], "electron_capture": {"reaction": "Ge_Si–P_Si(0) + e⁻ → Ge_Si–P_Si(-1)", "centre": "neutral", "energy_released_eV": {"HSE06": 1.47, "DD-r²SCAN": 1.93, "HISS": 1.65, "r²SCAN": 1.3}, "barrier_on_the_curves_eV": {"HSE06": 0.01, "HISS": 0.02, "r²SCAN": 0.0}, "Marcus's_barrier_eV": {"HSE06": 0.0, "DD-r²SCAN": 0.02, "HISS": 0.0, "r²SCAN": 0.01}, "emitted_light_eV": {"HSE06": 0.15, "DD-r²SCAN": 0.56, "HISS": 0.25}, "absorbed_light_that_frees_the_carrier_eV": {"HSE06": 3.18, "DD-r²SCAN": 3.69, "HISS": 3.39, "r²SCAN": 2.99}, "doubts_on_the_cross_section": "A value over 6.0e-14 cm² passes what s-wave scattering allows at 300 K, so it only shows that the capture is very fast.", "direct_multiphonon_cross_section_at_300_K_cm²": {"HSE06": 1.2e-13, "DD-r²SCAN": 1.4e-14, "HISS": 7.6e-14, "r²SCAN": 1.7e-13}, "its_range_among_the_hybrids_in_decades": 0.9, "in_HSE06": {"coupling_eV_per_u½Å": 0.086, "coupling_taken_at": "Ge_Si–P_Si(-1)", "Sommerfeld_factor_at_300_K": 1.0, "coefficient_at_300_K_cm³_per_s": 1.6e-06, "cross_section_cm²": {"150 K": 1.6e-13, "450 K": 9.5e-14}, "its_activation_energy_near_300_K_eV": -0.01}}, "hole_capture": {"reaction": "Ge_Si–P_Si(-1) + h⁺ → Ge_Si–P_Si(0)", "centre": "attractive", "energy_released_eV": {"HSE06": 4.3, "DD-r²SCAN": 5.02, "HISS": 4.98, "r²SCAN": 3.69}, "barrier_rests_on_an_extended_curve_in": "HSE06, DD-r²SCAN, HISS and r²SCAN", "barrier_on_the_curves_eV": {"DD-r²SCAN": "over 2.5"}, "Marcus's_barrier_eV": {"HSE06": 1.28, "DD-r²SCAN": 1.9, "HISS": 1.85, "r²SCAN": 0.83}, "emitted_light_eV": {"HSE06": 2.59, "DD-r²SCAN": 3.26, "HISS": 3.23, "r²SCAN": 2.0}, "its_width_at_0_K_eV": {"HSE06": 0.66, "DD-r²SCAN": 0.68, "HISS": 0.69, "r²SCAN": 0.64}, "absorbed_light_that_frees_the_carrier_eV": {"HSE06": 5.61, "DD-r²SCAN": 6.39, "HISS": 6.38, "r²SCAN": 4.95}, "doubts_on_the_cross_section": "An attractive centre often captures much faster through its hydrogen-like states.", "direct_multiphonon_cross_section_at_300_K_cm²": {"HSE06": 2.8e-23, "DD-r²SCAN": "under 1e-24", "HISS": "under 1e-24", "r²SCAN": 9.7e-20}, "in_HSE06": {"coupling_eV_per_u½Å": 0.038, "coupling_taken_at": "Ge_Si–P_Si(0)", "Sommerfeld_factor_at_300_K": 21.0, "coefficient_at_300_K_cm³_per_s": 3.2e-16, "cross_section_cm²": {"150 K": 5.5e-24, "450 K": 2.2e-22}, "its_activation_energy_near_300_K_eV": 0.11}}, "agreement_between_methods": {"the_level_lies": {"in the gap's upper half": "HSE06, DD-r²SCAN, HISS and r²SCAN"}, "the_lower_barrier_on_the_curves_is": {"the electron's": "HSE06, DD-r²SCAN, HISS and r²SCAN"}, "the_electron's_capture_is": {"inverted": "HSE06, DD-r²SCAN, HISS and r²SCAN"}, "the_hole's_capture_is": {"inverted": "HSE06, DD-r²SCAN, HISS and r²SCAN"}, "range_of_λ_among_the_hybrids_as_percent_of_its_mean": 4}, "atoms_in_HSE06": {"orbital_that_takes_the_carrier": "By Löwdin's projections at x = 0.4 and one k-point, which can make like atoms differ, it has 43% on Ge1 (mostly s), 14% on N1 (mostly p) and 12% on N6 (mostly p), and 2% on the half of the atoms that is furthest from the defect.", "bonds_and_near_distances_that_change_most_Å_from_0_to_-1": ["N1–Ge1 2.022 → 2.241", "N7–Ge1 1.894 → 2.013", "Si1–N8 1.746 → 1.854", "N1–P1 1.565 → 1.517", "N5–Ge1 1.860 → 1.905", "N4–P1 1.670 → 1.708"], "columns": "atom | place at x = 0, in Å from the defect's middle | move to x = 1, in Å | moments at x = 0 and 1, in μB | Bader charges likewise", "nearest_atoms": ["P1 | -0.05 -0.09 -1.53 | -0.10 -0.01 -0.04 | 0.05 0.00 | 3.61 3.59", "Ge1 | 0.05 0.09 1.53 | 0.09 0.17 -0.03 | 0.34 0.00 | 1.77 1.29", "N1 | -0.12 0.89 -0.32 | -0.48 0.00 -0.20 | 0.14 0.00 | -2.19 -2.25", "N2 | -0.07 0.81 -2.93 | 0.01 -0.01 -0.05 | 0.02 0.00 | -2.33 -2.33", "N3 | -1.36 -1.11 -1.47 | 0.01 -0.13 -0.06 | 0.00 0.00 | -2.32 -2.33", "N4 | 1.29 -1.08 -1.46 | -0.03 0.02 0.01 | 0.00 0.00 | -2.31 -2.30", "N5 | 1.43 -1.16 1.49 | 0.01 0.03 0.03 | 0.03 0.00 | -2.18 -2.20", "N6 | -0.10 0.92 3.22 | 0.00 0.00 0.04 | 0.14 0.00 | -2.20 -2.25", "N7 | -1.42 -1.10 1.50 | 0.04 0.04 -0.01 | 0.01 0.00 | -2.20 -2.21", "Si1 | -0.23 2.58 -0.01 | 0.00 -0.14 0.09 | 0.04 0.00 | 3.19 3.10", "N8 | -1.07 3.09 -1.45 | 0.05 0.07 0.03 | 0.00 0.00 | -2.39 -2.36"]}, "curves_in_HSE06": {"columns": "x | Q in u½Å | the cell's energy in eV above its own minimum, of Ge_Si–P_Si(0) | of Ge_Si–P_Si(-1). Brackets mark a point that the curve leaves out, as one charge's electrons are changing their state there or before it, and a dash one that wasn't obtained.", "points": ["-1.25 | -3.80 | 2.617 | –", "-0.94 | -2.86 | 1.421 | (3.241)", "-0.62 | -1.90 | 0.607 | 2.340", "-0.30 | -0.92 | 0.140 | 1.660", "0.00 | 0.00 | 0.000 | 1.112", "0.20 | 0.61 | 0.062 | 0.773", "0.40 | 1.22 | 0.247 | 0.468", "0.60 | 1.83 | 0.552 | 0.222", "0.80 | 2.44 | 0.971 | 0.059", "1.00 | 3.05 | 1.499 | 0.000", "1.31 | 4.00 | 2.529 | 0.164", "1.59 | 4.85 | 3.637 | 0.620", "1.87 | 5.70 | (4.866) | 1.414", "2.16 | 6.58 | – | 2.609"]}, "host_crystal": {"primitive_cell_Å": ["0.0000 0.0000 -2.9061", "3.8027 -6.5865 0.0000", "-7.6055 0.0000 0.0000"], "supercell_matrix": [[0, 2, 1], [0, 1, -1], [-4, -1, 0]], "nearest_image_Å": 13.2, "means_over_directions_in_r²SCAN": {"optical_permittivity": 4.02, "static_permittivity": 7.75, "mean_longitudinal_optical_phonon_meV": 130}, "masses_of_one_band_and_valley_in_HSE06": {"electron": {"density_of_states": 0.71, "harmonic_mean": 0.47}, "hole": {"density_of_states": 1.0, "harmonic_mean": 0.96}}}, "notes_on_the_results": {"notes_with_values_in_HSE06_unless_they_name_another_method": ["Ge_Si–P_Si(0) is never the lowest charge (a negative U), by at least 0.65 eV: +1 and -1 are equal at 3.95 eV from the valence band's edge.", "This Ge_Si–P_Si(-1) lies 0.99 eV above the lowest that was found at that charge, and so is metastable. The level between the two charges' lowest states is at 3.31 eV from the valence band's edge."]}, "run_times": ["HSE06 relaxation and search for lower electronic states in our DFT code, 4 runs (168 atoms): 20 to 52 s each on one H100.", "HSE06 in our DFT code: both charges' relaxations, the points of both curves, and the searches for lower electronic states (168 atoms): 131 s on one H100.", "HSE06 relaxation of the perfect supercell, and band edges in the primitive cell, in our DFT code (168 atoms): 27 s on one H200.", "HSE06 electron–phonon couplings with the band edges in our DFT code (168 atoms): 104 s on one H100.", "DD-r²SCAN in our DFT code: both charges' relaxations, the points of both curves, and the searches for lower electronic states (168 atoms): 221 s on one H100.", "DD-r²SCAN relaxation of the perfect supercell, and band edges in the primitive cell, in our DFT code (168 atoms): 17 s on one H200.", "HISS in our DFT code: both charges' relaxations, the points of both curves, and the searches for lower electronic states (168 atoms): 180 s on one H100.", "HISS relaxation of the perfect supercell, and band edges in the primitive cell, in our DFT code (168 atoms): 37 s on one H200.", "r²SCAN in our DFT code: both charges' relaxations, the points of both curves, and the searches for lower electronic states (168 atoms): 604 s on 32 vCPUs (AMD EPYC 9755).", "r²SCAN relaxation of the perfect supercell, and band edges in the primitive cell, in our DFT code (168 atoms): 12 s on 32 vCPUs (AMD EPYC)."]}